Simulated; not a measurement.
{"formula": "WO3", "space_group": "P-1", "property": "point defect", "of": {"defect": "Cl on O's site", "site": ["O", "2i", 0.2154, 0.0342, 1.0052]}, "method": {"name": "HSE06 supercell at one k-point, with the atoms held where r²SCAN left them after a search in PBEsol, and corrected for its size", "program": "VASP 6.6.1, with our DFT code for the band gap and the permittivities, and pydefect 0.10.1 for the correction", "known_error": "Twenty donors' levels were 0.13 eV from measured ones on average, but the eight deeper than 0.1 eV were 0.3 off and the worst 1.2."}, "notes": ["Only the nearest neighbours are listed, so longer bonds may be left out.", "A shallow level's depth isn't the hybrid's own, since the model takes its mass and permittivity from the study in r²SCAN. In such a compound of W, HSE06's gap may be too wide as well as too narrow, and the levels' depths err with it.", "The remaining notes are on the crystal's structure and ground state.", "The gap in r²SCAN is typically 20 to 30% too narrow, by our tests."], "caution": "Some of these results are doubtful; see the notes after them.", "values": {"host_band_gap_eV": 2.97, "stable_charges": [1, 0], "further_charges_may_be_stable": true, "transition_levels": [{"charges": "+1/0", "above_valence_band_eV": 2.97, "below_conduction_band_eV": 0.0, "kind": "shallow donor"}]}, "structure": {"cell": {"a": 7.361, "b": 7.525, "c": 7.734, "alpha": 89.02, "beta": 89.31, "gamma": 89.33}, "sites": [["W", "2i", 0.2429, 0.022, 0.284], ["W", "2i", 0.2488, 0.5244, 0.2167], ["W", "2i", 0.2514, 0.5292, 0.7192], ["W", "2i", 0.257, 0.0267, 0.7815], ["O", "2i", -0.0001, 0.9667, 0.2828], ["O", "2i", 0.0019, 0.4663, 0.7805], ["O", "2i", 0.2178, 0.5351, 0.4947], ["O", "2i", 0.2154, 0.0342, 1.0052], ["O", "2i", 0.2169, 0.2586, 0.276], ["O", "2i", 0.214, 0.7588, 0.7693], ["O", "2i", 0.2855, 0.7589, 0.2246], ["O", "2i", 0.2835, 0.2585, 0.731], ["O", "2i", 0.2823, 0.488, 0.9947], ["O", "2i", 0.2843, 0.9871, 0.5054], ["O", "2i", 0.4979, 0.4655, 0.282], ["O", "2i", 0.4996, 0.0331, 0.2153]], "relaxed_in": "r²SCAN", "starting_structure": "a measured one from the Crystallography Open Database"}, "ground_state": {"method": "r²SCAN", "program": "our DFT code", "energy_above_hull_meV_per_atom": 0, "magnetic_order": "none"}, "notes_on_the_results": {"notes": ["Charges from +1 to −1 were calculated, in a supercell of 64 atoms whose images lie 10.5 Å apart. There, at one mean-value k-point, away from Γ, VASP relaxed ten defect structures with PBEsol, and then, with r²SCAN, the best at each charge that the defect held. A relaxation stops, often at its first step in the second functional, once it is predicted to gain under 4 meV more in the first or 8 meV in the second, and that gain is counted. One that runs out of steps may have up to 50 meV left. The size correction (after Kumagai and Oba) uses a static permittivity of 11 to 79 by axis. Of three sites it is on the one that is lowest at a charge of +1, by 0.16 and 0.46 eV in PBEsol. Its other charges were started only there, and on another site its levels may differ. Of the twelve sites that O has, only three were calculated.", "VASP then ran HSE06 on two of the defect's structures and on the perfect cell, with the atoms held. Those are the states that were stable in r²SCAN or might become so, and the hybrid hasn't tested any other charge. The valence-band top is the perfect cell's highest level, moved by r²SCAN's step from its k-point to the true top, and the gap of 3.0 eV is HSE06's by our DFT code. These values leave out spin–orbit coupling, which narrows the ground state's gap by 0.05 eV.", "As the Fermi level rises through the gap, the defect's charge goes from +1 to 0. (+1/0) is shallow: no deeper state of its electron was found, and a hydrogen-like model with a calculated band mass of 0.52 free-electron masses binds it by under 0.01 eV. No negative state was found to be stable in the gap.", "Counting from the valence-band top, the study from r²SCAN's energies, in the same gap, has (+1/0) shallow, under 0.01 eV from the conduction-band bottom by a hydrogen-like model.", "At a charge of +1, it has 2 W at 2.38 to 2.51 Å and 5 O at 2.75 to 2.88 Å, where O had 2 W at 1.76 to 2.17 Å and 4 O at 2.70 to 2.75 Å, and lies 0.6 Å off the site.", "In HSE06 some of the charge is in a band at a charge of 0, so that state is left out.", "At a charge of −1 the extra electrons spread widely from each of the search's usual starting structures that settled in PBEsol, whose conduction band lies too low. So four distorted starting structures were relaxed again at a k-point where that band lies 0.35 eV higher. None gave a settled structure with those electrons localised in the gap. A DX centre isn't ruled out.", "These further numbers aren't settled. A state at a charge of 0 isn't counted, since some of the charge is in a band. If it is counted, then by HSE06's own states, at +1 and 0, (+1/0) lies 0.46 eV inside the conduction band. The energy of so spread an electron depends on the cell. At its one k-point, the perfect crystal's lowest empty level lies 0.30 eV above the conduction-band bottom, and the electron gains up to 0.15 eV by exchange with itself."]}, "run_times": {"this_property": ["Our DFT code, r²SCAN single point (32 atoms, 3×3×3 k-mesh): 17 s on 4 vCPUs (Intel Xeon 6975P-C).", "Our DFT code, HSE06 single point (32 atoms, 3×3×3 k-mesh): 2.1 min on 32 vCPUs (AMD EPYC).", "Our DFT code, r²SCAN single point with band energies (32 atoms, 48 k-points, bands at 4 k-points): 31 s on 16 vCPUs (Intel Xeon).", "Our DFT code, r²SCAN DFPT Γ-point phonons, permittivity and Born charges with their ground state (32 atoms, 36 k-points, further k-points of its own for the field's response): 4.0 min on 16 vCPUs (AMD EPYC).", "pydefect, finite-size charge corrections, 12 runs: 1 to 3 s each on 4 vCPUs (AMD EPYC), summing to 29 s.", "Its runs, timed or not, include those on the perfect crystal, and the semilocal search for the defect's structures."]}}